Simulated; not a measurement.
{"formula": "Y3RhPd2In2Sn", "space_group": "Amm2", "property": "relaxed structure and formation energy", "method": {"name": "r²SCAN", "program": "dft", "known_error": "On alloys and other crystals with few anions or none in our tests, it missed measured formation enthalpies by 0.05 eV per atom and volumes by 1.5% on average. Its competing phases and elements may have used any of our builds. Put on one zero, their energies agreed within 0.13 meV per atom in nine of ten, but about one magnetic run in fifty ended in another state."}, "notes": ["A learned potential took the relaxation's first steps, and DFT finished it. No distortion of lower symmetry was looked for, except any that an order of spins or orbitals brings, so the crystal may be unstable against one.", "The values with spin–orbit coupling rest on a further run, with no atom moved. All the others leave it out.", "The hull is built from a list of measured and predicted phases of these elements, in the same method. Most of those were relaxed by a learned potential and then loosely by DFT, which in a few left the potential's cell as it was.", "In our tests the cohesive energies of 22 transition metals missed by 0.4 eV per atom on average, and a compound carries its elements' errors in proportion.", "The states at the Fermi level are averaged over about 0.1 eV.", "A label such as Y1 counts that element's sites, in the structure's order.", "Our list of phases has no other structure of this formula, so none was compared.", "r²SCAN puts grey tin, the reference for Sn, about 0.1 eV per atom too far below white tin, the metal (against the real difference in Mehl et al., arXiv:2010.07168). So a metal's formation energy can be about 0.1 eV too high for each Sn atom, as our fit to measured intermetallics also finds, with a wide scatter. That changes its energy above the hull only where elemental Sn is a competing phase."], "values": {"formation_energy_eV_per_atom": -0.912, "energy_above_hull_meV_per_atom": 6, "cohesive_energy_eV_per_atom": 4.7, "band_gap_eV": 0.0, "states_at_fermi_level_per_eV_per_atom": 0.71, "unenhanced_sommerfeld_coefficient_mJ_per_K2_per_mol_of_atoms": 1.68, "density_g_per_cm3": 7.98, "volume_Å3_per_atom": 21.51, "magnetic_order": "none", "formation_energy_with_spin_orbit_eV_per_atom": -0.913, "band_gap_with_spin_orbit_eV": 0.0, "states_at_fermi_level_with_spin_orbit_per_eV_per_atom": 0.7, "dimensions_of_bonding": 3, "is_polar": true, "nearest_neighbours_Å": {"Rh–Sn": 2.7, "Rh–In": 2.77, "Pd–Sn": 2.88, "Y–Pd": 3.0}, "neighbours": {"Y1": "4 Pd at 3.01 Å, 1 Rh at 3.15 Å, 2 Sn at 3.22 Å and 4 In at 3.30 Å", "Y2": "4 Pd (2 at 3.00 and 2 at 3.02 Å), 1 Rh at 3.06 Å, 4 In (2 at 3.21 and 2 at 3.32 Å) and 2 Sn at 3.31 Å", "Rh": "2 Sn at 2.70 Å, 4 In at 2.77 Å and 3 Y (2 at 3.06 and 1 at 3.15 Å)", "Pd": "1 Sn at 2.88 Å, 2 In at 2.89 Å and 6 Y (2 at 3.00, 2 at 3.01 and 2 at 3.02 Å)", "In": "2 Rh at 2.77 Å, 2 Pd at 2.89 Å and 6 Y (2 at 3.21, 2 at 3.30 and 2 at 3.32 Å)", "Sn": "2 Rh at 2.70 Å, 2 Pd at 2.88 Å and 6 Y (2 at 3.22 and 4 at 3.31 Å)"}, "shortest_distances_of_other_pairs_Å": {"In–In": 3.44, "In–Sn": 3.44, "Y–Y": 3.8, "Rh–Rh": 3.8, "Pd–Pd": 3.8, "Sn–Sn": 3.8}, "lowest_mixture_of_other_formulas": [{"formula": "YPdIn", "space_group": "P-62m", "share_of_atoms": 0.667, "formation_energy_eV_per_atom": -0.903, "structure_is_from": "the Materials Project"}, {"formula": "YRhSn", "space_group": "P-62m", "share_of_atoms": 0.333, "formation_energy_eV_per_atom": -0.951, "structure_is_from": "the Materials Project"}], "energy_above_that_mixture_meV_per_atom": 6}, "structure": {"cell": {"a": 3.797, "b": 13.293, "c": 7.672}, "sites": [["Y", "2a", 0, 0, 0], ["Y", "4d", 0, 0.2014, 0.3955], ["Rh", "2a", 0, 0, 0.5891], ["Pd", "4e", 0.5, 0.1661, 0.0991], ["In", "4e", 0.5, 0.1294, 0.7279], ["Sn", "2b", 0.5, 0, 0.3391]], "relaxed_in": "r²SCAN", "before_relaxation": {"source": "a calculated one from the Open Quantum Materials Database", "space_group": "Amm2", "cell": {"a": 3.819, "b": 13.362, "c": 7.709}, "sites": [["Y", "2a", 0, 0, 0], ["Y", "4d", 0, 0.2008, 0.3963], ["Rh", "2a", 0, 0, 0.5909], ["Pd", "4e", 0.5, 0.1658, 0.0997], ["In", "4e", 0.5, 0.1296, 0.7285], ["Sn", "2b", 0.5, 0, 0.3396]]}}, "notes_on_the_results": {"notes": ["The formation energy is relative to hcp Y (ferromagnetic in r²SCAN, unlike the real metal; the moments lower that metal by about 40 meV per Y atom), fcc Rh, fcc Pd (ferromagnetic in r²SCAN, unlike the real metal; the moments lower that metal by about 10 meV per Pd atom), tetragonal In and grey Sn.", "No lower state came from starting with parallel or opposed spins."]}, "run_times": {"relaxation_and_ground_state": ["The learned potential PET-MAD, first guess at the structure, which DFT may not use (9 atoms): 9 s on 4 vCPUs (Intel Xeon).", "r²SCAN single point, 12 runs (9 atoms): from 16 s (168 k-points, light settings) to 37 s (480 k-points) on 4 vCPUs (AMD EPYC), summing to 4.7 min.", "r²SCAN relaxation, 2 runs (9 atoms, 5 steps): 15 s (224 k-points) and 26 s (480 k-points) on 16 vCPUs (AMD EPYC).", "r²SCAN single point with band energies (9 atoms, 210 k-points, bands at 202 k-points): 16 s on 16 vCPUs (AMD EPYC).", "r²SCAN single point with density of states (9 atoms, 128 k-points, 1,024-point k-mesh for the density of states): 12 s on 16 vCPUs (AMD EPYC).", "r²SCAN+SOC single point with density of states (9 atoms, 128 k-points, 1,024-point k-mesh for the density of states): 54 s on 16 vCPUs (AMD EPYC).", "Together these used 52 vCPU-minutes."]}}